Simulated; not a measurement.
{"step": "TiCpCl3* → TiCpCl2* + Cl*", "covered_by": "CH3CH(CH2)CH3*, 5 in the cell, or 3.7 a nm²", "abbreviations": {"CH3CH(CH2)CH3": "isobutyl, C4H9", "Cp": "cyclopentadienyl, C5H5"}, "face": "γ-TiAl(110)", "about": "Part of a network of reactions for the thermal atomic layer deposition of TiAl on itself. The slab was cut from the crystal at rev-vdW-DF2's lattice (a = 2.808, c = 4.064 Å), and is 8.4 Å thick, with its lowest 57% of atoms held and Al outermost. Its indices are those of the usual four-atom cell, whose a is √2 times that one. In rev-vdW-DF2 it had the lowest surface energy, by only 1 to 3%, of 8 endings of 5 low-index faces that aren't polar, each in its smallest cell, at chemical potentials midway between those of the film's equilibria with its two neighbouring solids. In rev-vdW-DF2's tests of this slab with Cl, CO and an adatom, a finer k-mesh than the energies' moved an energy of adsorption by up to 0.02 eV (1.3%), a wider cell (where the site was the same) by 0.02 eV (1.4%), and more held layers by 0.09 eV (6.0%), where the percentages are of those energies' mean size. The film is taken to be this form of the crystal, though it may grow in another, or be amorphous. The clean slab has no moment in rev-vdW-DF2, but r²SCAN+rVV10 has a magnetic state that is 5 meV an atom lower, which isn't used.", "method": "Plane-wave PAW DFT in our DFT code. rev-vdW-DF2 made the structures and vibrations, from starts that learned potentials proposed, and r²SCAN+rVV10, optB88-vdW and RPBE are single points on those structures. optB88-vdW is close kin to rev-vdW-DF2, so their agreement shows little. RPBE has no dispersion, so it binds large fragments too weakly, to the slab and to each other. A star marks what is adsorbed. Energies are electronic, with no zero-point energy unless they say so. PET-MAD ran with D3 dispersion. The slab is Al48Ti36, with its lowest 48 atoms held, in a cell of 1.37 nm² by 30 Å, with a dipole correction. Its k-mesh is 2×2 shifted for structures and 3×3 for energies, which are extrapolated from a Gaussian smearing of 0.2 eV. Each energy had a search for lower electronic states. rev-vdW-DF2's also tested for a magnet, and the other methods have spin only where it found one. In a bond or a structure the slab's atoms are marked (s) and the layer's (l), and z is from the slab's highest atom under the layer alone. Atoms count as bonded within 1.22 times the sum of their covalent radii plus 0.1 Å, and hollows of different stacking aren't told apart. Wavenumbers are with the slab held still, so by the reduced mass the stretch of a bond to one of its atoms is too low, by up to about half where that atom is much the lighter. The layer is held still too, so the stretch of a heavy atom's bond to one of its light atoms can be several times too low. The layer's copies are spectators, and whatever the equation names is added to them. Every structure has that same count, which stay whole on the slab but are arranged anew, and its energy is taken against the layer alone, as its own search arranged it, which needn't be the lowest way. What is added can squeeze the spectators into the rest of a small cell, which can cost more than on a wide face at this coverage. Only a metal atom that is added, bare or in a complex, may bond to spectators, and not if one of its ligands is their like. Any other bond to one counts as another species, and so as another step. Whether such a layer would form, or last at a process's temperature, isn't tested here. Each reactant and product is at its lowest found, in a cell of its own with the whole layer. But TiCpCl3* was sought by landing the free molecule, so a lower form may lie behind a barrier. A path may pass through such a form, and the values still count from the given one.", "the_layer_alone_in_rev-vdW-DF2": {"copies_by_their_bonds": {"C to 1 Al": 4, "C to 1 Al; C to 1 Al and 2 Ti; H to 1 Ti (×2)": 1}, "it_rebuilds_the_face": "It moves atoms of the slab by up to about 1.4 Å."}, "search": "The learned potential PET-MAD began 18 scans and 40 guesses with the bonds half made, tried tops in 80 further arrangements of the spectators, and refined the lowest. DFT tried 3 of its lowest paths, and a lower one may exist. Moves between sites, of the spectators too, are taken to be faster than the step.", "known_errors": ["Against 15 barriers of small molecules on Ru, Rh, Ir and NiAl, derived from measurements (three are those of functionals that match molecular beams, one of them RPBE), the mean absolute error was 0.41 eV (46% of the mean size) in rev-vdW-DF2, 0.50 (55%) in r²SCAN+rVV10, 0.35 (39%) in optB88-vdW and 0.16 (18%) in RPBE. On average rev-vdW-DF2 put the 7 from the gas 0.56 eV (77%) too low, the 5 splittings on the surface 0.29 eV (31%) too low and the 3 recombinations 0.28 eV (22%) too high. In rev-vdW-DF2, 29 differences between them of over 0.2 eV (0.87 on average) were 58% off, and 86% had the right sign. So rev-vdW-DF2 missed our pass mark (0.2 eV and 25%, with differences under 50% off and 85% right in sign). RPBE met it. Trends between faces are barely tested. No measured case had a halogen, a precursor or a large ligand, or was on Mo or a silicide.", "In all 26 whole reactions that were checked against tabulated enthalpies (of metal halides, carbonyls and RuO₄), all four methods put the way from the gaseous precursor to the film too far uphill, by a mean 1.6 to 1.9 eV a molecule (47% to 57% of the mean size). Their spread doesn't show this error, and how it's shared among the steps is unknown.", "That check is of clean faces. Among spectators only two values were checked, water's binding among O on Ru and CO's barrier to burning among O on Rh (with 0.44 of a layer, against the measured 0.5), and the mean absolute error was 0.18 eV (20% of the mean size) in rev-vdW-DF2, 0.33 (37%) in r²SCAN+rVV10, 0.18 (21%) in optB88-vdW and 0.27 (30%) in RPBE. These are too few for a pass.", "A lower arrangement may exist. A fragment that is no step's reactant has seldom had such a start.", "Of 161 random states and tops on covered faces, a search twice as long from another seed found one lower by over 0.1 eV for 29 (18%), by 1.12 eV at most, and only a higher one for 25. It found one for 1 of the 2 that had none.", "In 14 random cases with no spin in the narrower cells, VASP's r²SCAN+rVV10 gave the saddles' heights over their two ends within 0.008 eV of this program's on average (1.0% of their mean size), and 0.04 eV at worst."], "outcome": "The top is a saddle that was converged on DFT's forces, with a negative curvature along its mode. DFT relaxations from its two sides gave the structures before and after it. Those could stop at 0.05 eV/Å, so either may be a shelf and no true minimum.", "top_above_the_reactants_eV": {"covered": {"rev-vdW-DF2": 0.77, "optB88-vdW": 0.76, "RPBE": 1.89}}, "top_above_the_free_molecule_eV": {"covered": {"rev-vdW-DF2": 0.26, "optB88-vdW": 0.02, "RPBE": 2.32, "signs": "too near zero to tell"}}, "rates": {"about": "By transition-state theory, at kT/h over the highest in free energy of the top and the two sides, with no tunnelling, diffusion or count of equivalent paths. Where two fragments meet, a constant is per site, and is to be multiplied by both coverages. The adsorbate's atoms vibrate harmonically on a rigid slab, with imaginary modes and those under 50 cm⁻¹ raised to that, which understates the entropy of what is loosely bound. They leave out the layer's own vibrations and the entropy of its arrangements. The products apart have no energy here, so no rise to them is counted.", "°C": [200, 300, 400], "forward": {"rev-vdW-DF2_zero_point_change_to_the_top_eV": -0.04, "rev-vdW-DF2_prefactor_over_the_top_at_300_°C_per_s": "6.3e+12", "log10_rate_constant_per_s": {"rev-vdW-DF2": [4.9, 6.3, 7.3], "r²SCAN+rVV10": [5.6, 6.9, 7.8], "optB88-vdW": [5.1, 6.4, 7.4], "RPBE": [-7.0, -3.5, -1.0], "range": [12.6, 10.4, 8.8], "range_without_RPBE": [0.7, 0.6, 0.5]}}, "from_the_gas": {"about": "Of an ideal gas that is trapped at every collision, and then either leaves or takes this step, on 15 sites a nm². It assumes a free way to where the path begins, which may be a ready hole in the layer, so the real chance may be orders of magnitude lower.", "collisions_per_site_and_s_at_10_Pa": [5500.0, 5000.0, 4600.0], "log10_chance_per_collision_if_the_way_in_is_free": {"rev-vdW-DF2": [-7.4, -6.8, -6.3], "r²SCAN+rVV10": [-6.5, -6.0, -5.6], "optB88-vdW": [-4.9, -4.7, -4.5], "RPBE": [-29.4, -24.9, -21.7], "range": [24.5, 20.2, 17.2], "range_without_RPBE": [2.5, 2.1, 1.8]}}}, "in_rev-vdW-DF2": {"apart": {"TiCpCl3*": "it lies clear of the slab"}, "along_the_path": {"before": {"eV_against_the_top_on_the_structures_mesh": -0.48, "parting_Ti1–Cl14_Å": 2.27, "bonded": "it lies clear of the slab"}, "top": {"eV_against_the_top_on_the_structures_mesh": 0.0, "parting_Ti1–Cl14_Å": 3.21, "bonded": "Cl to 1 Al"}, "after": {"eV_against_the_top_on_the_structures_mesh": -0.1, "parting_Ti1–Cl14_Å": 4.24, "bonded": "Cl to 1 Al"}}, "at_the_top": {"bonds_to_the_slab_Å": {"Cl14–Al(s)": [2.3]}, "own_bonds_Å": {"Ti1–C2": 2.32, "Ti1–C4": 2.31, "C2–C4": 1.42, "Ti1–C6": 2.37, "C4–C6": 1.42, "Ti1–C8": 2.38, "C6–C8": 1.41, "Ti1–C10": 2.34, "C2–C10": 1.42, "C8–C10": 1.42, "Ti1–Cl12": 2.25, "Ti1–Cl13": 2.25}, "bader_charge_e": -0.78, "bader_charges_e": {"Ti1": 1.66, "C2": -0.14, "C4": -0.15, "C6": -0.13, "C8": -0.13, "C10": -0.15, "Cl12": -0.61, "Cl13": -0.59, "Cl14": -0.85}, "work_function_eV": {"the_layer_alone": 4.2, "with_it": 4.05}, "moment_of_the_cell_μB": 0.91, "wavenumbers_cm-1": "59i 36 37 41 56 59 66 80 92 97 122 132 201 273 291 325 413 420 593 595 779 792 802 830 831 880 890 1003 1009 1051 1057 1123 1248 1352 1361 1422 1427 3135 3141 3150 3154 3162", "to_the_nearest_spectators_Å": ["Cl12–H(l) 2.59", "Ti1–H(l) 2.92", "Cl12–C(l) 3.34"], "structure_Å": "Ti1 0.00 0.00 4.77; C2 0.28 -1.69 6.33; H3 1.14 -1.63 6.99; C4 -0.98 -1.07 6.57; H5 -1.26 -0.47 7.44; C6 -1.82 -1.35 5.45; H7 -2.83 -0.98 5.31; C8 -1.07 -2.11 4.53; H9 -1.40 -2.42 3.54; C10 0.23 -2.31 5.06; H11 1.04 -2.84 4.57; Cl12 -1.36 1.47 3.75; Cl13 1.48 1.29 5.87; Cl14 0.55 -1.11 1.80; Al(s) 0.78 -1.23 -0.48; H(l) -2.05 3.55 2.34; H(l) 2.84 -0.51 4.36; C(l) -3.90 0.07 2.08"}}, "notes": ["TiCpCl3* is bound differently on the clean face (Cl to 1 Al (×2)), so the two faces' values are of unlike states.", "The clean face's top is no saddle.", "In RPBE the reactant lies above the free molecule at this structure, so barriers and rates from that state mean little there."], "doubts": ["Some of these results are doubtful; see the notes after them."], "notes_on_the_results": {"doubts": ["TiCpCl3*, with the layer, moves an atom of the slab by about 1.4 Å, so it doesn't simply lie on the face as that was cut.", "TiCpCl3* on the clean face has a moment, but r²SCAN+rVV10 would make the whole slab a magnet. So that method ran without spin, and its energy includes rev-vdW-DF2's change with spin, of -0.10 eV.", "TiCpCl3* on the clean face has a moment in RPBE that differs from rev-vdW-DF2's by over 2 μB, so that energy may include the slab's own magnetism.", "The top, with the layer, moves an atom of the slab by about 1.29 Å, so it doesn't simply lie on the face as that was cut.", "The top has a moment, but r²SCAN+rVV10 would make the whole slab a magnet. So that method ran without spin, and its energy includes rev-vdW-DF2's change with spin, of -0.24 eV.", "The clean face's top has a moment, but r²SCAN+rVV10 would make the whole slab a magnet. So that method ran without spin, and its energy includes rev-vdW-DF2's change with spin, of -0.16 eV.", "The clean face's top has a moment in RPBE that differs from rev-vdW-DF2's by over 2 μB, so that energy may include the slab's own magnetism."]}, "run_times": ["a search for a fragment's layers with the learned potential PET-MAD (214 atoms): 9,742 s on 16 vCPUs (AMD EPYC).", "anneals by molecular dynamics, and relaxations with a learned potential, and not DFT (149 atoms): 112 s on one shared H100.", "relaxations with a learned potential, and not DFT (149 atoms): 2 s on one shared H100.", "rev-vdW-DF2 relaxation of a slab in our DFT code, 5 runs (149 atoms): 133 to 1,116 s each on 16 vCPUs (AMD EPYC, Intel Xeon).", "rev-vdW-DF2 single point on a slab in our DFT code, with a search for lower electronic states, 4 runs (149 to 163 atoms): 43 to 1,130 s each on 16 vCPUs (AMD EPYC, Intel Xeon).", "a search for a fragment's poses with the learned potential PET-MAD (98 atoms): 738 s on 16 vCPUs (AMD EPYC).", "a search for a step's saddles with the learned potential PET-MAD, 2 runs (98 to 163 atoms): 2,487 to 4,158 s each on 16 vCPUs (AMD EPYC).", "a search for a fragment's poses among spectators with the learned potential PET-MAD (163 atoms): 1,996 s on 16 vCPUs (AMD EPYC).", "rev-vdW-DF2 search for a saddle and its ends in our DFT code, with the learned potential PET-MAD choosing the steps (163 atoms): 2,099 s on 16 vCPUs (AMD EPYC).", "r²SCAN+rVV10 single point on a slab in our DFT code, with a search for lower electronic states, 2 runs (149 to 163 atoms): 194 to 815 s each on 16 vCPUs (AMD EPYC, Intel Xeon).", "optB88-vdW single point on a slab in our DFT code, with a search for lower electronic states (149 atoms): 149 s on 16 vCPUs (Intel Xeon).", "RPBE single point on a slab in our DFT code, with a search for lower electronic states (149 atoms): 93 s on 16 vCPUs (AMD EPYC).", "rev-vdW-DF2 single point on a slab in our DFT code, with a search for lower electronic states (163 atoms): 436 s on 32 vCPUs (Intel Xeon).", "optB88-vdW single point on a slab in our DFT code, with a search for lower electronic states (163 atoms): 684 s on 32 vCPUs (Intel Xeon).", "RPBE single point on a slab in our DFT code, with a search for lower electronic states (163 atoms): 706 s on 32 vCPUs (Intel Xeon).", "rev-vdW-DF2 force constants of an adsorbate by finite differences in our DFT code, 3 runs (163 atoms): 885 to 1,139 s each on 16 vCPUs (AMD EPYC, Intel Xeon)."]}